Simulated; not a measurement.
{"formula": "NaHg2InS4", "space_group": "I-42m", "property": "electric field gradients and quadrupole couplings", "method": {"name": "r²SCAN+rVV10", "program": "dft", "known_error": "These runs use's own PAW data, which differ from the ground state's."}, "notes": ["The gradients are for atoms at rest. Vzz is the tensor's principal value of largest size. A coupling is the size of eQVzz/h, for the isotope's tabulated quadrupole moment Q (Stone, IAEA, INDC(NDS)-0833, 2021).", "Spin–orbit coupling is left out, which can move the gradients at and beside Hg and In. In our tests it moved some heavy elements' by next to nothing, and Bi's in Bi₂Se₃ by over half.", "We haven't compared a gradient at Hg with measurement, so the known error doesn't cover it.", "The remaining notes are on the crystal's structure and ground state.", "Without spin–orbit coupling, a narrow gap in r²SCAN+rVV10 of a compound of Sb, Te, Hg or Tl can be too wide as well as too narrow."], "structure": {"cell": {"a": 6.113, "c": 11.075}, "sites": [["Na", "2a", 0, 0, 0], ["Hg", "4d", 0, 0.5, 0.25], ["In", "2b", 0, 0, 0.5], ["S", "8i", 0.2351, 0.2351, 0.3744]], "relaxed_in": "r²SCAN+rVV10", "starting_structure": "a calculated one from the Alexandria database"}, "values": {"sites": {"Na": {"Vzz_1e21_V_per_m2": 0.7, "asymmetry": 0.0, "isotope": "23Na", "quadrupole_coupling_size_MHz": 1.76, "highest_NQR_line_MHz": 0.88}, "Hg": {"Vzz_1e21_V_per_m2": 7.11, "asymmetry": 0.0, "Vzz_axis": "along c", "isotope": "201Hg", "quadrupole_coupling_size_MHz": 66.6, "highest_NQR_line_MHz": 33.3}, "In": {"Vzz_1e21_V_per_m2": -0.22, "asymmetry": 0.0, "isotope": "115In", "quadrupole_coupling_size_MHz": 4.03, "highest_NQR_line_MHz": 0.672}, "S": {"Vzz_1e21_V_per_m2": -10.5, "asymmetry": 0.01, "isotope": "33S", "quadrupole_coupling_size_MHz": 17.6, "highest_NQR_line_MHz": 8.78}}}, "ground_state": {"method": "r²SCAN+rVV10", "program": "dft", "energy_above_hull_meV_per_atom": 71, "magnetic_order": "none"}, "run_times": {"this_property": ["r²SCAN+rVV10 single point with electric field gradients (8 atoms, 200 k-points): 11 s on 4 vCPUs (Intel Xeon)."]}}